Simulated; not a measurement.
{"formula": "Ag4Te2S", "space_group": "C2/m", "property": "electric field gradients and quadrupole couplings", "method": {"name": "r²SCAN", "program": "dft", "known_error": "In our tests on 74 crystals, 83 quadrupole couplings of various elements lay typically 10% from the measured ones, and within 25% four times in five, though small ones can be far off."}, "notes": ["The gradients are for atoms at rest. Vzz is the tensor's principal value of largest size. A coupling is the size of eQVzz/h, for the isotope's tabulated quadrupole moment Q (Stone, IAEA, INDC(NDS)-0833, 2021). A site's number counts its element's sites in the structure's order.", "Spin–orbit coupling is left out, which can move the gradients at and beside Te. In our tests it moved some heavy elements' by next to nothing, and Bi's in Bi₂Se₃ by over half.", "The remaining notes are on the crystal's structure and ground state.", "r²SCAN puts Cu's and Ag's filled d levels too high, so such a compound's gap is typically 0.6 to 1.1 eV too narrow, and can close."], "caution": "Some of these results are doubtful; see the notes after them.", "structure": {"cell": {"a": 12.354, "b": 4.41, "c": 7.19, "beta": 123.67}, "sites": [["Ag", "4i", 0.1596, 0, 0.876], ["Ag", "4i", 0.3627, 0, 0.7986], ["Te", "4i", 0.3609, 0, 0.3931], ["S", "2a", 0, 0, 0]], "relaxed_in": "r²SCAN", "starting_structure": "a calculated one from the Alexandria database"}, "values": {"sites": {"Ag1": {"Vzz_1e21_V_per_m2": 6.76, "asymmetry": 0.65}, "Ag2": {"Vzz_1e21_V_per_m2": -3.22, "asymmetry": 0.55}, "Te": {"Vzz_1e21_V_per_m2": 51.8, "asymmetry": 0.05}, "S": {"Vzz_1e21_V_per_m2": -7.44, "asymmetry": 0.05, "Vzz_axis": "at 63° to its shortest bond (to Ag)", "isotope": "33S", "quadrupole_coupling_size_MHz": 12.5, "highest_NQR_line_MHz": 6.25}}}, "ground_state": {"method": "r²SCAN", "program": "dft", "energy_above_hull_meV_per_atom": 47, "magnetic_order": "none"}, "notes_on_the_results": {"notes": ["By Löwdin's projections, S's p orbital along the axis of Vzz holds 1.77 electrons, and the two across it 1.62 each on average. These counts move charge from anions to cations, so they compare only between sites with like neighbours, and to about 0.03 electron. In our tests an imbalance of under 0.2 electron followed the gradient poorly.", "At Ag1, Ag2 and Te, a coarser mesh of k-points may change the gradient by up to a quarter, or by 0.04 × 10²¹ V/m² where it is small."]}, "run_times": {"this_property": ["r²SCAN single point with electric field gradients, 2 runs (7 atoms): 17 s (1,215 k-points) and 31 s (2,560 k-points) on 16 vCPUs (AMD EPYC).", "r²SCAN single point (7 atoms, 576 k-points): 13 s on 16 vCPUs (AMD EPYC).", "Together these used 16 vCPU-minutes."]}}